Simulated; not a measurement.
{"formula": "LiBiCu2F8", "space_group": "I422", "property": "relaxed structure and formation energy", "method": {"name": "r²SCAN", "program": "dft", "known_error": "On oxides and halides in our tests, it missed measured formation enthalpies by 0.07 eV per atom and volumes by 1% on average. Its competing phases and elements may have used any of our builds. Put on one zero, their energies agreed within 0.13 meV per atom in nine of ten, but about one magnetic run in fifty ended in another state."}, "notes": ["A learned potential took the relaxation's first steps, and DFT finished it. No distortion of lower symmetry was looked for, except any that an order of spins or orbitals brings, so the crystal may be unstable against one.", "The values with spin–orbit coupling rest on a further run, with no atom moved and the spins started along c. All the others leave it out. In our tests on four compounds of Pb, formation energies lay 0.12 eV per atom below measured enthalpies on average without the coupling, and 0.03 below with it.", "The hull is built from a list of measured and predicted phases of these elements, in the same method. Most of those were relaxed by a learned potential and then loosely by DFT, which in a few left the potential's cell as it was.", "In our tests the cohesive energies of 22 transition metals missed by 0.4 eV per atom on average, and a compound carries its elements' errors in proportion.", "Without spin–orbit coupling, which lowers free atoms of Tl, Pb, Bi and Po, the cohesive energy is too high.", "The formation energy is relative to bcc Li, rhombohedral Bi, fcc Cu and F₂ molecules.", "Our list of phases has no other structure of this formula, so none was compared.", "Its gap is called direct or indirect in the zone of the magnetic cell, which is twice as large as the crystal's primitive cell and folds its bands.", "r²SCAN can choose the wrong magnetic order, or give one to a crystal that really has none."], "caution": "Some of these results are doubtful; see the notes after them.", "structure": {"cell": {"a": 5.328, "c": 10.32}, "sites": [["Li", "2a", 0, 0, 0], ["Bi", "2b", 0, 0, 0.5], ["Cu", "4d", 0, 0.5, 0.25], ["F", "16k", 0.1773, 0.3154, 0.8775]], "relaxed_in": "r²SCAN", "before_relaxation": {"source": "a calculated one, made by putting other elements into a structure from the Materials Project or the Crystallography Open Database and relaxing it with the learned potential PET-OMat", "space_group": "I422", "cell": {"a": 5.421, "c": 10.383}, "sites": [["Li", "2a", 0, 0, 0], ["Bi", "2b", 0, 0, 0.5], ["Cu", "4d", 0, 0.5, 0.25], ["F", "16k", 0.1782, 0.3175, 0.8784]]}}, "values": {"formation_energy_eV_per_atom": -2.287, "energy_above_hull_meV_per_atom": 29, "cohesive_energy_eV_per_atom": 3.84, "band_gap_eV": 2.25, "gap_is_direct": true, "least_direct_gap_eV": 2.25, "density_g_per_cm3": 5.61, "volume_Å3_per_atom": 12.21, "magnetic_order": "antiferromagnetic", "kind_of_order_is_decided_in_this_method": true, "net_moment_μB_per_formula_unit": 0.0, "formation_energy_with_spin_orbit_eV_per_atom": -2.236, "band_gap_with_spin_orbit_eV": 2.18, "dimensions_of_bonding": 3, "is_polar": false, "nearest_neighbours_Å": {"Cu–F": 1.9, "Li–F": 2.31, "Bi–F": 2.35}, "neighbours": {"Li": "8 F at 2.31 Å", "Bi": "8 F at 2.35 Å", "Cu": "8 F (4 at 1.90 and 4 at 2.74 Å) [CuF₄ square]", "F": "2 Cu at 1.90 and 2.74 Å, 1 Li at 2.31 Å and 1 Bi at 2.35 Å"}, "shortest_distances_of_other_pairs_Å": {"Li–Cu": 3.71, "Bi–Cu": 3.71, "Li–Bi": 3.77, "Cu–Cu": 3.77}, "lowest_mixture_of_other_formulas": [{"formula": "CuF2", "space_group": "P2_1/c", "share_of_atoms": 0.5, "formation_energy_eV_per_atom": -1.833, "structure_is_from": "the Materials Project"}, {"formula": "LiBiF4", "space_group": "I4_1/a", "share_of_atoms": 0.5, "formation_energy_eV_per_atom": -2.8, "structure_is_from": "the Materials Project"}], "energy_above_that_mixture_meV_per_atom": 29}, "notes_on_the_results": {"notes": ["Through its 8 F, Li shares edges with 4 Bi and 8 Cu. Through its 8 F, Bi shares edges with 4 Li and 8 Cu. Through its 8 F, Cu shares edges with 4 Li, 4 Bi and 4 Cu.", "Without a U, the gap in r²SCAN of a compound with moments on an open d shell can be several times too narrow."]}, "run_times": {"relaxation_and_ground_state": ["r²SCAN single point, 11 runs: from 6 s (12 atoms, 75 k-points, light settings) to 24 s (24 atoms, 54 k-points, spin-polarised, light settings) on 4 vCPUs (Intel Xeon), summing to 2.8 min.", "r²SCAN single point, 2 runs (24 atoms, 64 k-points, spin-polarised, light settings): 11 to 13 s each on 16 vCPUs (Intel Xeon).", "r²SCAN relaxation, 2 runs (12 atoms, 75 k-points, spin-polarised): 21 s (4 steps) and 22 s (6 steps) on 4 vCPUs (Intel Xeon).", "r²SCAN relaxation, 3 runs (spin-polarised, 2 steps): from 11 s (12 atoms, 245 k-points) to 14 s (12 atoms, 256 k-points) on 16 vCPUs (Intel Xeon), summing to 38 s.", "r²SCAN single point with band energies, 2 runs (24 atoms, 128 k-points, spin-polarised): 22 s (bands at 43 k-points) and 28 s (bands at 20 k-points) on 16 vCPUs (Intel Xeon).", "r²SCAN single point with band energies (24 atoms, 18 k-points, bands at 12 k-points, spin-polarised): 28 s on 4 vCPUs (Intel Xeon).", "r²SCAN+SOC single point with band energies (24 atoms, 18 k-points, bands at 12 k-points): 14 s on 16 vCPUs (Intel Xeon).", "Together these used 49 vCPU-minutes."]}}